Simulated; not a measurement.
{"formula": "Lu6WO12", "space_group": "R-3", "property": "point defect", "of": {"defect": "Lu on W's site"}, "method": {"name": "r²SCAN supercell at one k-point, searched from several starting structures in PBEsol, corrected for its size, and set against HSE06's band edges", "program": "VASP 6.6.1, with our DFT code for the band edges and the permittivity, and pydefect 0.10.1 for the correction"}, "notes": ["Charges from −1 to −3 were calculated, in a supercell of 76 atoms whose images lie 9.6 Å apart. There, at one mean-value k-point, away from Γ, VASP relaxed nine defect structures with PBEsol, and then, with r²SCAN, the best at each charge that the defect held. A relaxation stops, often at its first step in the second functional, once it is predicted to gain under 4 meV more in the first or 8 meV in the second, and that gain is counted. One that runs out of steps may have up to 50 meV left. The size correction (after Kumagai and Oba) uses a static permittivity of 18 to 27 by axis.", "The band edges are HSE06's, by our DFT code, 4.3 eV apart. Aligned by the mean electrostatic potential, HSE06's valence-band top lies 0.96 eV below r²SCAN's, and its conduction-band bottom 0.40 eV above r²SCAN's, whose gap is 2.96 eV with the supercell's settings. These values leave out spin–orbit coupling, which narrows the ground state's gap by 0.24 eV. Unless it is said below, a deep level stays put while those edges move, so its depth changes by that edge's shift.", "This Lu has no valence electron left to give once the defect's charge is −3, so at −1 the further holes are on the host's atoms. Only the nearest neighbours are listed, so longer bonds may be left out.", "The remaining notes are on the crystal's structure and ground state.", "In a wide-gap oxide of Ti, V, Nb, Ta, Mo or W, the gap in r²SCAN is typically 0 to 15% below the measured edge of absorption, by our tests.", "With spin–orbit coupling a gap in r²SCAN is usually too narrow, so it needn't be nearer the real one than the gap without."], "caution": "Some of these results are doubtful; see the notes after them.", "values": {"stable_charges": null, "transition_levels": null}, "structure": {"cell": {"a": 9.601, "c": 9.118}, "sites": [["Lu", "18f", 0.0395, 0.2535, 0.6422], ["W", "3a", 0, 0, 0], ["O", "18f", 0.0301, 0.2209, 0.3981], ["O", "18f", 0.0338, 0.1836, 0.8852]], "relaxed_in": "r²SCAN", "starting_structure": "a calculated one from the Alexandria database"}, "ground_state": {"method": "r²SCAN", "program": "our DFT code", "energy_above_hull_meV_per_atom": 0, "magnetic_order": "none"}, "notes_on_the_results": {"notes": ["The defect's levels aren't settled, since r²SCAN puts Lu's 4f levels so high that they make much of the valence-band top, and would take a hole that belongs elsewhere.", "What follows is what came out all the same, and none of it is settled. As the Fermi level rises through the gap, the defect's charge goes from 0 to −1, then −2, then −3. (0/−1) isn't settled: at a charge of 0, its hole might trap itself in so polar a crystal, and no distortion that would trap it was calculated. (−1/−2) isn't settled: it comes out 0.20 eV above the valence-band top and 4.12 eV below the conduction-band bottom, but would move towards the trapped hole's level by as much as that one is too deep. The crossing (−1/−3) doesn't depend on that, and lies 0.72 eV above the valence-band top. (−2/−3) lies 1.24 eV above the valence-band top and 3.08 eV below the conduction-band bottom: its hole traps itself on a single Lu (one with 6 O neighbours). That comes from the closed shell's own orbital, counted from the band edge, which avoids the self-interaction that spreads such a carrier. This level moves with that edge, so HSE06's shift is no part of its depth. It isn't known whether the defect can turn positive.", "At a charge of −3, it has 6 O at 2.19 Å, where W had 6 O at 1.93 Å. At a charge of −1, it has 6 O at 2.07 to 2.22 Å, where W had 6 O at 1.93 Å, and lies 0.3 Å off the site, and two O have formed a bond of 1.55 Å. At a charge of −2 the defect has the trapped hole. 56% of its orbital is on one Lu, with 26% in all on two O nearby. The Lu's 6 bonds to O, of 2.19 Å, shorten by between 0.04 and 0.09 Å.", "Formation energy, not settled: 1.00 eV with the Fermi level in mid-gap (5.98 eV or less at the valence-band top and −5.48 eV at the conduction-band bottom), under the conditions of growth that favour the defect most, with chemical potentials, counted from the elements at 0 K, of −8.00 eV for Lu and −7.13 eV for W, in equilibrium with O₂ gas at 1000 K and 1 bar and solid Lu₂O₃ from the Materials Project. Under the conditions that favour it least, it costs 3.75 eV more. Where the energy is below zero, the defect would form until it had moved the Fermi level.", "At a charge of −2 the defect can capture an electron from the conduction-band bottom, which frees 3.08 eV. Its luminescence isn't settled, since its levels aren't, so these numbers are only for information. The atoms then move, by 1.5 amu^½ Å in mass-weighted distance, and give 0.77 eV to phonons, so the emission peaks at 2.31 eV. Of that relaxation, 0.33 eV is the correction for the cell's size, mostly for the ions' polarisation beyond it. The motion and its forces are only those within the cell. By the forces that set off that motion, the phonons' mean energy is 73 meV, and so the Huang–Rhys factor is 11. That makes the band 0.56 eV wide at half its height in the cold, and 0.59 eV at 300 K. The two states' parabolas cross 1.7 eV up, which is the classical barrier to capture without light. Any error in HSE06's gap passes into these energies.", "These further numbers aren't settled. With a calculated band mass of 2.2 free-electron masses, a hydrogen-like model would bind the hole at a charge of 0 by roughly 0.054 eV."], "on_the_method": {"known_error": "This sort of defect wasn't checked systematically, but donors' levels deeper than 0.1 eV were 0.4 eV from measured ones on average, and anion vacancies' 0.6 eV; formation energies were 0.5 eV off for Schottky and Frenkel pairs, nearly all in halides, and a like calculation of neutral oxygen vacancies was 0.8 eV off."}}, "run_times": {"this_property": ["Our DFT code, r²SCAN single point (19 atoms, 54 k-points): 7 s on 4 vCPUs (AMD EPYC 9R45).", "Our DFT code, HSE06 single point with band energies (19 atoms, 3×3×3 k-mesh, bands at 4 k-points): 88 s on 16 vCPUs (AMD EPYC).", "Our DFT code, r²SCAN single point with band energies (19 atoms, 100 k-points, bands at 4 k-points): 15 s on 4 vCPUs (AMD EPYC).", "Our DFT code, r²SCAN DFPT Γ-point phonons, permittivity and Born charges with their ground state (19 atoms, 54 k-points, further k-points of its own for the field's response): 4.3 min on 4 vCPUs (Intel Xeon Platinum 8488C).", "pydefect, finite-size charge corrections, 20 runs: 2 to 5 s each on 4 vCPUs, summing to 54 s.", "Its runs, timed or not, include those on the perfect crystal, and any on an element, but not those behind its hull of competing phases."]}}